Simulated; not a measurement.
{"formula": "ZrNbPd14", "space_group": "P4/mmm", "property": "optical response and colour of a metal", "method": {"name": "r²SCAN", "program": "dft", "known_error": "In our tests on 21 metals, its reflectance near 633 nm missed the measured one by 4 percentage points in the median, but by 19 to 28 in copper, TiN and AuAl₂, and in an earlier test by 38 in VN."}, "notes": ["The spectrum is that of independent particles, without local fields or spin–orbit coupling. The free electrons' damping isn't calculated, but taken as 0.1 eV. The transitions between bands are smeared by 0.1 eV, and their lifetimes, which would smooth peaks and dips, are left out.", "A reflectance is a flat surface's at normal incidence, and the colour is that of its mirror reflection in daylight. They and ε are means over polarisations. The film is free-standing and has that mean ε, and the sunlight is AM1.5G. The sphere is far smaller than the wavelength, and a value for a range is a mean over photon energy.", "The lowest plasmon is taken as the first energy at which ε₁ rises through zero with an ε₂ under 2, or under 5 if that zero is sharp. The strongest peak of energy loss can lie far higher. Over 8 eV ε₁ often grazes zero, so the plasmon can be many eV wide, and another zero could have counted. Its energy hasn't been tested against measurement."], "structure": {"cell": {"a": 5.583, "c": 7.862}, "sites": [["Zr", "1a", 0, 0, 0], ["Nb", "1c", 0.5, 0.5, 0], ["Pd", "1b", 0, 0, 0.5], ["Pd", "1d", 0.5, 0.5, 0.5], ["Pd", "2e", 0, 0.5, 0.5], ["Pd", "2f", 0, 0.5, 0], ["Pd", "8r", 0.2522, 0.2522, 0.2457]], "relaxed_in": "r²SCAN", "starting_structure": "a calculated one from the Alexandria database"}, "values": {"unscreened_plasma_energy_of_free_electrons_eV": 4.03, "least_unscreened_plasma_energy_over_polarisations_eV": 3.25, "polarisation_of_plasmon_and_onset": "across c", "lowest_plasmon_eV": 8.57, "interband_onset_eV": null, "reflectance_percent": {"450 nm": 60, "550 nm": 63, "633 nm": 62, "650 nm": 63}, "permittivity_at_633_nm": {"ε1": -3.7, "ε2": 31}, "interband_ε2": {"0.5 eV": 66, "0.75 eV": 47, "1 eV": 32, "1.25 eV": 28, "1.5 eV": 38, "2 eV": 31, "3 eV": 18, "5 eV": 6.2}, "plasmonic_quality_−ε1/ε2_at_633_nm": 0.12, "colour_CIELAB": {"L*": 83, "a*": -1, "b*": 2, "C*": 2}, "sunlight_absorbed_by_an_opaque_piece_percent": 37, "daylight_through_a_10_nm_film_percent": 15, "width_of_hyperbolic_range_eV": 0.0, "absorption_of_a_small_sphere_in_water_um2_per_um3": {"400 to 700 nm": 11, "700 to 1350 nm": 4.0}, "mean_interband_ε2_from_800_to_2500_nm": 39}, "ground_state": {"method": "r²SCAN", "program": "dft", "energy_above_hull_meV_per_atom": 40, "magnetic_order": "none"}, "notes_on_the_results": {"notes": ["The free electrons' plasma energy is 4.03 eV (4.4 across c and 3.3 along c). The plasmon is given for light polarised across c, where the crystal conducts best. That polarisation's ε₁ first rises through zero at 1.24 eV, but with an ε₂ of 27 that is too damped to count as a plasmon. The lowest zero that is sharp, or has little loss, is the plasmon at 8.57 eV.", "Up to 8 eV, the mean ε₂ of the transitions between bands has a local peak of 40 at 1.6 eV. For light polarised across c, the ε₂ of the transitions between bands is already over 1 at 0.3 eV, the lowest energy that is looked at, so no onset is given. A clear window, in which it stays under 1 just above the plasmon, is looked for only where the plasmon lies under 5 eV.", "At 633 nm, depending on the polarisation, it reflects 61% across c and 65% along c, a contrast of 5 points by the unrounded values.", "The absorption of a small sphere of it in water has no strong, clear peak between 0.5 and 5 eV, but rises to 85 μm² per μm³ by 5 eV. The sphere's plasmon needs ε₁ near −3.5 and a small ε₂.", "From 0.98 eV to 1.24 eV, ε₁ is negative for one polarisation and positive for another, and that is the widest of several such stretches. But to count as hyperbolic it has to be larger in size than ε₂ in both, and no such range is 0.05 eV wide. Within that stretch it comes nearest at 1.11 eV, where ε is −5.6 + 30i across c and 6.3 + 36i along c."]}, "run_times": {"this_property": ["r²SCAN single point with independent-particle optics (16 atoms, 256 k-points, 295 bands, k·p interpolation between the k-points): 11 min on 4 vCPUs (Intel Xeon)."]}}